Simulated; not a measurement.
{"material": "amorphous SiO₂/largely crystalline HfO₂ with an oxide layer of 75% Ti and 25% In", "family": "dipole layers between amorphous silica and largely crystalline hafnia", "design": {"dopant": "In", "codopant": "Ti", "share": 75}, "added_cations_1e14_per_cm2": {"In": 1.81, "Ti": 5.44}, "method": "Learned potentials made this structure. NEP89 quenched the two films, and PET-MAD relaxed them, and then, with every mass set to 25 u, melted the middle of the stack at 5000 K, held it at 3200 K for 4.5 ps, cooled it to 1400 K in 9 ps and then to 100 K, and relaxed it. r²SCAN at 500 eV (PAW, Γ point, dipole correction) then relaxed it for up to 12 steps, towards 0.12 eV/Å. Atoms tagged 0 stayed where the potentials put them, and those tagged 2 moved as one body. The undoped stacks' and crystalline oxides' values were calculated beforehand in the DFT code, with the same PAW files. A threshold shift is the vacuum step of a blank, which is the same stack with a layer of HfO₂, less this stack's.", "check_against_measurements": "This method missed its check: for six elements, differences between mean shifts were 0.32 V off, where 0.25 was allowed and predicting no change gives 0.44. That supports a large change's direction, and not its size. The other quantities are unchecked. No measured shift was compared for In. Measured with Ti alone, in other stacks: about +0.25 V for 1 nm of its oxide (Maeng et al., Applied Physics Letters 96, 082905, 2010).", "limits": "There is no silicon channel, gate metal or fixed charge, and the layer was put at the interface by hand. The potentials have no explicit long-range electrostatics. PET-MAD's energies favour large dipoles more than r²SCAN's do, so it probably exaggerates differences between layers. The slab's free faces can set its gap. The melt's height is fixed by an assumed volume for each oxide, which the added thickness mostly repeats.", "note": "This is one small glass. Its step scatters from glass to glass by 0.6 to 1.2 V, depending on the layer, so only the mean of many is a prediction. A state's shares are as the DFT code divides it among the atoms, and another division would give other shares.", "zero_of_the_shifts": "The blank only adds HfO₂ to HfO₂, which should shift nothing, yet its vacuum step lies 0.26 ± 0.05 V from that of the stack with no layer, for an unknown cause. So the zero of these shifts is unsure by about that much, and those from the blank were mostly more negative than the measured ones. This layer's mean shift is negative from the blank and positive from the stack with no layer, so the calculation doesn't show which way it moves a threshold.", "threshold_shift_of_all_cells_V": {"mean": -0.133, "standard_error": 0.06, "cells": 127, "mean_from_the_stack_with_no_layer": 0.128}, "r2SCAN": {"vacuum_step_hafnia_less_silica_eV": -1.372, "slab_gap_eV": 3.086, "highest_filled_state_shares": {"Si": 0.0, "O": 0.93, "Hf": 0.05, "Ti": 0.01, "In": 0.0}, "lowest_empty_state_shares": {"Si": 0.0, "O": 0.21, "Hf": 0.02, "Ti": 0.74, "In": 0.02}, "threshold_shift_V": 0.105, "largest_force_left_eV_per_angstrom": 0.069, "dopants": {"In": {"effective_coordination_number": 5.51, "oxygen_bond_angstrom": 2.15, "share_of_its_oxygens_on_Si": 0.18, "share_of_its_oxygens_on_Hf": 0.64}, "Ti": {"effective_coordination_number": 4.25, "oxygen_bond_angstrom": 1.857, "share_of_its_oxygens_on_Si": 0.48, "share_of_its_oxygens_on_Hf": 0.33}}, "Si_O_Si_bridges": 42, "oxygens_on_one_Si": 12, "O_O_bonds": 0}, "structure_from_the_learned_potentials": {"cell_angstrom": [10.5, 10.5, 29.0], "elements": "Si O Si O O O O O O Si O O Si O O O Si O O O Si O O O Si O O O O O Si O Si Si Si Si Si Si O O O O O Si Si O O O Si O O Si O Si Si O O Si O Si O O O O Si O O O O O Si O O O O Hf O O O O Hf O O Hf O Hf Hf O O O O O Hf O Hf O Hf O Hf Hf Hf O Hf O Hf O Hf O Hf O O Hf O O Hf O Hf O O O O O O Hf Hf Hf Hf O O O O Hf O O O O O O O O O Hf O O Ti O O O O O O Ti O O Ti O O In O In O Ti Ti O O O Ti", "tags": "11010110011110111000000011111010111100011100100100101001100110111001000112222112122212121111211211121212221122211211221112111221122222221111221211111111111111111111111", "positions_angstrom": [[0.042, 2.194, 15.211], [8.309, 1.683, 10.01], [9.562, 9.841, 6.554], [7.663, 0.975, 12.439], [8.583, 8.67, 5.946], [7.372, 5.106, 11.812], [1.74, 1.095, 11.907], [3.155, 3.699, 8.109], [9.185, 4.072, 5.849], [3.412, 4.548, 11.35], [3.116, 0.781, 9.667], [9.845, 10.468, 11.287], [8.127, 8.388, 9.588], [2.905, 9.26, 7.842], [4.093, 8.893, 10.141], [6.248, 3.131, 10.445], [2.901, 9.684, 9.411], [1.441, 1.63, 7.544], [7.373, 2.01, 6.028], [2.531, 6.176, 7.559], [7.741, 3.559, 6.48], [5.068, 5.57, 7.838], [2.299, 7.861, 5.618], [6.284, 1.317, 8.3], [2.391, 1.843, 10.65], [1.313, 2.747, 9.824], [9.725, 8.639, 9.47], [3.448, 2.946, 11.15], [9.228, 2.205, 14.261], [8.574, 0.166, 7.571], [8.317, 0.442, 11.054], [7.752, 3.458, 8.136], [4.631, 8.334, 11.549], [7.108, 2.43, 9.238], [4.793, 10.326, 13.867], [6.237, 3.972, 11.851], [7.122, 0.737, 7.044], [2.515, 6.272, 5.941], [0.587, 4.054, 7.564], [5.75, 7.272, 11.116], [6.382, 3.226, 13.319], [3.352, 5.428, 9.98], [2.121, 0.061, 5.64], [1.067, 1.28, 5.976], [7.138, 6.706, 11.711], [4.037, 5.784, 5.464], [10.129, 0.573, 5.641], [1.55, 9.292, 10.177], [3.575, 5.255, 8.393], [0.416, 9.106, 7.066], [4.869, 4.808, 11.998], [7.108, 8.424, 6.645], [4.299, 5.591, 14.735], [5.492, 5.781, 6.278], [1.964, 9.177, 6.515], [7.496, 9.688, 10.367], [5.126, 9.587, 12.483], [1.657, 3.068, 8.281], [7.347, 8.009, 8.204], [2.036, 0.904, 13.477], [8.181, 7.115, 10.573], [6.373, 9.893, 6.485], [1.887, 7.32, 14.573], [2.352, 5.042, 12.458], [0.086, 9.104, 10.784], [0.985, 2.749, 5.266], [1.237, 5.369, 5.393], [3.577, 7.557, 12.476], [6.233, 7.219, 6.012], [6.572, 4.59, 5.952], [0.334, 4.105, 5.964], [5.745, 1.59, 18.087], [7.749, 0.401, 16.556], [2.306, 8.147, 21.913], [0.543, 3.213, 23.728], [4.055, 7.033, 22.2], [5.8, 5.626, 21.714], [7.76, 4.253, 19.122], [4.019, 1.534, 20.024], [7.559, 0.406, 23.665], [5.783, 0.241, 19.629], [4.051, 3.217, 23.726], [0.549, 0.404, 23.671], [4.048, 1.782, 22.202], [0.036, 0.76, 16.04], [0.555, 7.03, 22.206], [9.302, 5.504, 19.649], [7.546, 3.216, 23.724], [1.542, 9.95, 14.009], [7.124, 5.672, 15.431], [0.607, 1.513, 20.025], [0.372, 4.253, 19.527], [9.297, 4.366, 23.301], [5.753, 4.211, 17.664], [5.876, 5.364, 19.473], [2.293, 0.37, 21.716], [9.242, 0.299, 19.596], [4.454, 9.369, 15.182], [7.419, 2.634, 17.823], [2.296, 4.365, 23.301], [2.337, 0.204, 19.579], [5.798, 2.898, 21.906], [0.566, 8.05, 18.318], [4.047, 5.657, 23.668], [0.544, 1.78, 22.199], [4.061, 8.465, 23.728], [5.578, 4.234, 15.566], [2.524, 9.309, 17.793], [5.8, 4.367, 23.295], [7.554, 8.466, 23.726], [5.805, 8.15, 21.905], [4.051, 8.038, 18.561], [0.582, 6.758, 20.058], [9.298, 5.626, 21.72], [2.318, 5.378, 19.56], [7.143, 2.848, 15.82], [9.308, 9.618, 23.297], [9.308, 8.148, 21.913], [4.16, 4.278, 19.674], [4.185, 2.956, 16.118], [0.638, 9.514, 19.692], [0.559, 8.462, 23.734], [0.389, 8.544, 16.267], [3.996, 2.862, 18.088], [0.708, 2.754, 18.197], [7.55, 1.782, 22.195], [5.807, 9.615, 23.296], [7.543, 6.657, 20.105], [4.046, 9.478, 19.929], [5.802, 0.373, 21.714], [7.546, 5.658, 23.673], [7.554, 7.033, 22.2], [4.051, 0.406, 23.67], [2.296, 2.894, 21.916], [9.303, 0.372, 21.71], [2.291, 5.622, 21.718], [9.275, 1.866, 18.251], [7.494, 1.528, 20.044], [4.029, 6.735, 20.101], [7.384, 8.371, 16.177], [0.549, 5.655, 23.678], [2.306, 9.615, 23.302], [7.469, 9.556, 19.703], [9.297, 2.9, 21.908], [7.467, 1.873, 14.037], [0.157, 8.148, 12.108], [6.144, 0.475, 14.541], [2.349, 6.855, 18.15], [5.482, 9.506, 17.81], [2.33, 1.512, 18.019], [3.656, 0.944, 13.686], [3.071, 6.272, 13.643], [5.732, 6.902, 18.167], [9.201, 9.195, 14.444], [6.313, 9.879, 16.217], [9.386, 6.779, 18.099], [2.316, 4.058, 18.022], [2.392, 9.104, 15.71], [7.261, 7.379, 13.17], [7.596, 7.971, 18.355], [9.338, 9.398, 18.022], [0.143, 8.08, 13.94], [7.962, 7.051, 14.798], [9.695, 6.619, 14.368], [0.109, 3.307, 16.353], [1.37, 2.132, 14.285], [9.429, 9.858, 16.144]]}, "structure_after_r2SCAN": {"cell_angstrom": [10.5, 10.5, 29.0], "elements": "Si O Si O O O O O O Si O O Si O O O Si O O O Si O O O Si O O O O O Si O Si Si Si Si Si Si O O O O O Si Si O O O Si O O Si O Si Si O O Si O Si O O O O Si O O O O O Si O O O O Hf O O O O Hf O O Hf O Hf Hf O O O O O Hf O Hf O Hf O Hf Hf Hf O Hf O Hf O Hf O Hf O O Hf O O Hf O Hf O O O O O O Hf Hf Hf Hf O O O O Hf O O O O O O O O O Hf O O Ti O O O O O O Ti O O Ti O O In O In O Ti Ti O O O Ti", "tags": "11010110011110111000000011111010111100011100100100101001100110111001000112222112122212121111211211121212221122211211221112111221122222221111221211111111111111111111111", "positions_angstrom": [[0.12, 2.062, 15.099], [8.362, 1.64, 9.95], [9.562, 9.841, 6.554], [7.68, 0.924, 12.345], [8.583, 8.67, 5.946], [7.426, 5.015, 11.747], [1.778, 1.072, 11.855], [3.155, 3.699, 8.109], [9.185, 4.072, 5.849], [3.459, 4.516, 11.33], [3.172, 0.764, 9.641], [9.89, 10.409, 11.256], [8.181, 8.334, 9.559], [2.905, 9.26, 7.842], [4.136, 8.838, 10.089], [6.268, 3.052, 10.446], [2.946, 9.668, 9.402], [1.441, 1.63, 7.544], [7.373, 2.01, 6.028], [2.531, 6.176, 7.559], [7.741, 3.559, 6.48], [5.068, 5.57, 7.838], [2.299, 7.861, 5.618], [6.284, 1.317, 8.3], [2.435, 1.827, 10.611], [1.334, 2.734, 9.822], [9.774, 8.6, 9.424], [3.501, 2.922, 11.107], [9.34, 2.077, 14.108], [8.574, 0.166, 7.571], [8.371, 0.392, 10.987], [7.752, 3.458, 8.136], [4.726, 8.249, 11.461], [7.138, 2.402, 9.226], [4.905, 10.238, 13.739], [6.274, 3.903, 11.832], [7.122, 0.737, 7.044], [2.515, 6.272, 5.941], [0.587, 4.054, 7.564], [5.831, 7.187, 10.981], [6.411, 3.156, 13.304], [3.384, 5.425, 9.984], [2.121, 0.061, 5.64], [1.067, 1.28, 5.976], [7.2, 6.613, 11.617], [4.037, 5.784, 5.464], [10.129, 0.573, 5.641], [1.602, 9.278, 10.172], [3.575, 5.255, 8.393], [0.416, 9.106, 7.066], [4.918, 4.764, 11.991], [7.108, 8.424, 6.645], [4.417, 5.493, 14.747], [5.492, 5.781, 6.278], [1.964, 9.177, 6.515], [7.55, 9.628, 10.336], [5.27, 9.496, 12.37], [1.657, 3.068, 8.281], [7.347, 8.009, 8.204], [2.142, 0.83, 13.397], [8.271, 7.039, 10.516], [6.373, 9.893, 6.485], [2.002, 7.218, 14.486], [2.412, 4.989, 12.456], [0.135, 9.051, 10.742], [0.985, 2.749, 5.266], [1.237, 5.369, 5.393], [3.716, 7.47, 12.435], [6.233, 7.219, 6.012], [6.572, 4.59, 5.952], [0.334, 4.105, 5.964], [5.795, 1.299, 17.884], [7.836, 0.192, 16.452], [2.375, 7.849, 21.726], [0.612, 2.915, 23.541], [4.124, 6.735, 22.012], [5.87, 5.328, 21.526], [7.837, 3.984, 18.99], [4.09, 1.249, 19.836], [7.628, 0.108, 23.477], [5.838, -0.044, 19.443], [4.12, 2.919, 23.539], [0.619, 0.106, 23.483], [4.118, 1.484, 22.014], [0.11, 0.622, 15.918], [0.624, 6.732, 22.019], [9.378, 5.241, 19.461], [7.616, 2.918, 23.536], [1.649, 9.87, 13.897], [7.25, 5.439, 15.31], [0.694, 1.232, 19.845], [0.447, 3.988, 19.362], [9.367, 4.068, 23.114], [5.844, 3.941, 17.519], [5.943, 5.096, 19.299], [2.363, 0.072, 21.529], [9.314, 0.024, 19.417], [4.55, 9.256, 15.03], [7.488, 2.358, 17.717], [2.366, 4.067, 23.114], [2.414, -0.07, 19.395], [5.868, 2.6, 21.719], [0.633, 7.785, 18.134], [4.117, 5.359, 23.48], [0.614, 1.482, 22.012], [4.13, 8.167, 23.54], [5.663, 4.029, 15.418], [2.599, 9.061, 17.644], [5.869, 4.069, 23.108], [7.624, 8.168, 23.538], [5.875, 7.852, 21.717], [4.119, 7.756, 18.377], [0.644, 6.495, 19.869], [9.367, 5.328, 21.533], [2.388, 5.105, 19.371], [7.26, 2.643, 15.711], [9.377, 9.32, 23.11], [9.378, 7.85, 21.725], [4.228, 4.001, 19.493], [4.282, 2.737, 15.927], [0.712, 9.235, 19.51], [0.629, 8.165, 23.546], [0.468, 8.388, 16.084], [4.069, 2.6, 17.898], [0.782, 2.488, 18.044], [7.62, 1.484, 22.008], [5.877, 9.317, 23.109], [7.62, 6.396, 19.917], [4.12, 9.182, 19.757], [5.872, 0.075, 21.526], [7.615, 5.36, 23.486], [7.624, 6.735, 22.013], [4.121, 0.108, 23.482], [2.365, 2.596, 21.729], [9.373, 0.075, 21.522], [2.36, 5.324, 21.53], [9.353, 1.61, 18.121], [7.539, 1.258, 19.841], [4.101, 6.45, 19.908], [7.446, 8.182, 16.003], [0.618, 5.357, 23.491], [2.376, 9.317, 23.114], [7.537, 9.288, 19.515], [9.366, 2.602, 21.72], [7.563, 1.781, 13.962], [0.224, 8.054, 12.029], [6.248, 0.362, 14.446], [2.41, 6.59, 17.969], [5.551, 9.225, 17.64], [2.405, 1.242, 17.827], [3.77, 0.855, 13.542], [3.213, 6.181, 13.613], [5.805, 6.633, 17.986], [9.29, 9.066, 14.3], [6.38, 9.699, 16.078], [9.464, 6.518, 17.896], [2.387, 3.788, 17.848], [2.487, 9.022, 15.574], [7.286, 7.262, 13.092], [7.666, 7.706, 18.163], [9.411, 9.138, 17.852], [0.226, 7.926, 13.854], [8.032, 6.842, 14.68], [9.775, 6.462, 14.236], [0.117, 3.16, 16.259], [1.497, 2.041, 14.249], [9.515, 9.697, 15.998]]}, "run_times": ["melt and quench of 2 cells with the learned potential PET-MAD, 64 runs (167 atoms): 2,274 to 6,223 s each on 4 vCPUs (AMD EPYC, Intel Xeon).", "r²SCAN relaxation, 128 runs (167 atoms): 106 to 886 s each on 16 vCPUs (AMD EPYC, Intel Xeon).", "HSE06 single point, 4 runs (167 atoms): 436 to 831 s each on 16 vCPUs (AMD EPYC, Intel Xeon)."]}